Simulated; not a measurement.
{"fragment": "cyclo[CH2CH2CH2CH2CH2CH]", "formula": "C6H11", "face": "Ir(211)", "about": "Part of a network of reactions for the thermal atomic layer deposition of Ir on itself. The slab was cut from the crystal at rev-vdW-DF2's lattice (a = 3.859 Å), and is 8.5 Å thick, with its lowest 50% of atoms held. It has (111) terraces three atoms wide, between (100) steps. In rev-vdW-DF2's tests of this slab with Cl, CO and an adatom, a finer k-mesh than the energies' moved an energy of adsorption by up to 0.008 eV (0.4%), a wider cell (where the site was the same) by 0.009 eV (0.5%), and more held layers by 0.02 eV (1.2%), where the percentages are of those energies' mean size.", "method": "Plane-wave PAW DFT. rev-vdW-DF2 made the structures and vibrations, from starts that learned potentials proposed, and r²SCAN+rVV10, optB88-vdW and RPBE are single points on those structures. optB88-vdW is close kin to rev-vdW-DF2, so their agreement shows little, and RPBE has no dispersion, so it binds large fragments too weakly. A star marks what is adsorbed. Each fragment is alone in its cell on a clean face, where a film that grows is crowded and rough. Energies are electronic, with no zero-point energy unless they say so. The slab is Ir72, with its lowest 36 atoms held, in a cell of 1.09 nm² by 27.5 Å, with a dipole correction. Its k-mesh is 2×2 shifted for structures and 3×3 shifted for energies, which are extrapolated from a Gaussian smearing of 0.2 eV. Each energy had a search for lower electronic states. rev-vdW-DF2's also tested for a magnet, and the other methods have spin only where it found one. Free molecules and solids were relaxed in rev-vdW-DF2 too, in cells and meshes of their own, and each method has one cutoff for them and the slab. Atoms count as bonded within 1.22 times the sum of their covalent radii plus 0.1 Å, and hollows of different stacking aren't told apart. Wavenumbers are with the slab held still, so by the reduced mass the stretch of a bond to one of its atoms is too low, by up to about half where that atom is much the lighter.", "search": "The learned potential PET-MAD relaxed 112 starts, which were made by docking it at random sites. It then tried 96 changes to the lowest. Another learned potential relaxed 144 more starts. DFT relaxed 5 of the proposed structures.", "known_errors": ["Against 9 binding energies of H, O and small molecules on Ru, Rh and Ir, derived from measurements, the mean absolute error was 0.33 eV (29% of the mean size) in rev-vdW-DF2, 0.49 (43%) in r²SCAN+rVV10, 0.33 (29%) in optB88-vdW and 0.29 (25%) in RPBE. In rev-vdW-DF2, all of them were too strong. RPBE's error is mostly that of NH₃ and two alkanes, which it binds too weakly or not at all. In rev-vdW-DF2, 7 differences between them of over 0.2 eV (0.61 on average) were 25% off, and 100% had the right sign. So rev-vdW-DF2 missed our pass mark (0.2 eV and 25%, with differences under 50% off and 85% right in sign). Trends between faces are barely tested. No measured case had a halogen, a precursor or a large ligand, or was on Mo or a compound.", "A random 75 early fragments were searched again, about three times as hard and from another seed. In rev-vdW-DF2 that found a state over 0.1 eV lower (3% of a mean formation energy) in 6 of them, by at most 0.8 eV. The larger ones among them had had about 50 to 65 starts on PET-MAD, where later ones have 112."], "first_starts_that_became_something_else_on_PET-MAD": {"cyclo[CH2CH2CH2CH2CHCH]* + H*": 4}, "formation_energy_eV": {"reaction": "6 CH4(g) → cyclo[CH2CH2CH2CH2CH2CH]* + 6.5 H2(g)", "rev-vdW-DF2": 3.11, "r²SCAN+rVV10": 3.4, "optB88-vdW": 3.11, "RPBE": 5.08, "range": "1.97 eV, 54% of their mean size (0.29 eV without RPBE)", "signs": "agree"}, "in_rev-vdW-DF2": {"bonded": "C to 2 Ir; H to 1 Ir", "bonds_to_the_slab_Å": {"C1–Ir(s)": [2.1, 2.46], "H2–Ir(s)": [1.8]}, "own_bonds_Å": {"C1–H2": 1.23, "C1–C3": 1.54, "C3–C6": 1.54, "C6–C9": 1.53, "C9–C12": 1.53, "C1–C15": 1.53, "C12–C15": 1.53}, "bader_charge_e": -0.07, "bader_charges_e": {"C1": -0.18, "C3": 0.04, "C6": 0.04, "C9": 0.05, "C12": 0.04, "C15": 0.04}, "work_function_eV": {"clean": 5.53, "with_it": 4.85}, "d_band_centre_of_the_bonded_atoms_when_clean_eV": -1.9, "largest_move_of_a_slab_atom_Å": 0.06, "wavenumbers_cm-1": "39 56 78 101 165 210 285 339 419 451 457 581 759 778 785 828 848 892 916 972 1006 1034 1065 1083 1094 1165 1214 1231 1245 1282 1290 1313 1324 1330 1409 1414 1419 1424 1439 1535 1701 2871 2874 2882 2886 2912 2956 2962 2963 2967 2971", "poses_and_their_eV_above_it_on_the_structures_mesh": [["C to 2 Ir; H to 1 Ir", 0.0], ["C to 1 Ir; H to 1 Ir", 0.02], ["C to 2 Ir; H to 1 Ir", 0.04], ["C to 1 Ir", 0.08]], "structure_Å": "C1 0.00 0.00 1.83; H2 -1.02 0.68 1.77; C3 -0.41 -1.04 2.88; H4 -0.91 -0.51 3.72; H5 -1.14 -1.75 2.47; C6 0.82 -1.77 3.44; H7 1.26 -2.39 2.63; H8 0.50 -2.47 4.23; C9 1.88 -0.80 3.96; H10 2.77 -1.35 4.30; H11 1.48 -0.27 4.85; C12 2.27 0.24 2.91; H13 2.99 0.96 3.32; H14 2.78 -0.27 2.06; C15 1.04 0.98 2.37; H16 0.58 1.55 3.20; H17 1.33 1.72 1.60; Ir(s) 0.57 -0.95 0.05; Ir(s) -1.50 0.78 0.03"}, "run_times": ["a search for a fragment's poses with the learned potential PET-MAD (89 atoms): 647 s on 16 vCPUs (AMD EPYC).", "relaxations with a learned potential, and not DFT (89 atoms): 20 s on one shared H100.", "rev-vdW-DF2 relaxation of a slab, 6 runs (72 to 89 atoms): 37 to 312 s each on 16 vCPUs (AMD EPYC).", "rev-vdW-DF2 single point on a slab, with a search for lower electronic states, 4 runs (72 to 89 atoms): 43 to 1,541 s each on 16 vCPUs (AMD EPYC, Intel Xeon).", "r²SCAN+rVV10 single point on a slab, with a search for lower electronic states, 2 runs (72 to 89 atoms): 225 to 302 s each on 16 vCPUs (AMD EPYC).", "optB88-vdW single point on a slab, with a search for lower electronic states, 2 runs (72 to 89 atoms): 70 to 76 s each on 16 vCPUs (AMD EPYC).", "RPBE single point on a slab, with a search for lower electronic states, 2 runs (72 to 89 atoms): 53 to 54 s each on 16 vCPUs (AMD EPYC).", "rev-vdW-DF2 force constants of an adsorbate by finite differences in the DFT code, 3 runs (89 atoms): 956 to 1,346 s each on 16 vCPUs (Intel Xeon)."]}